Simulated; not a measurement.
{"formula": "Y2Rh4Cu2B", "space_group": "I4/mmm", "property": "plasma frequency and Fermi velocity", "method": {"name": "r²SCAN", "program": "The DFT code and BoltzTraP2 26.3.1", "known_error": "In our tests on 28 metals, its plasma frequencies missed the measured ones by 13% in the median and were mostly too high, most of all in the magnets Fe and FeSn, at 1.7 and 2.6 times the measured."}, "notes": ["BoltzTraP2 interpolated the bands from 150 irreducible k-points. The sums over the Fermi surface are at 300 K, without spin–orbit coupling. The plasma frequency is Drude's, unscreened. All electrons are taken to have one mean free path λ, which isn't calculated. Correlations that make electrons heavier are left out."], "structure": {"cell": {"a": 5.851, "c": 7.777}, "sites": [["Y", "4d", 0, 0.5, 0.25], ["Rh", "8h", 0.2523, 0.2523, 0], ["Cu", "4e", 0, 0, 0.2704], ["B", "2a", 0, 0, 0]], "relaxed_in": "r²SCAN", "starting_structure": "a calculated one from the Alexandria database"}, "values": {"plasma_frequency_eV": 3.93, "rms_fermi_velocity_1e5_m_per_s": 6.44, "resistivity_times_mean_free_path_1e-16_ohm_m2": 20.7, "lowest_plasma_frequency_eV": 3.01, "highest_plasma_frequency_eV": 4.32, "resistivity_times_mean_free_path_along_best_axis_1e-16_ohm_m2": 17.4, "resistivity_times_mean_free_path_along_worst_axis_1e-16_ohm_m2": 33.3}, "ground_state": {"method": "r²SCAN", "program": "dft", "energy_above_hull_meV_per_atom": 0, "magnetic_order": "none"}, "notes_on_the_results": {"notes": ["The plasma frequency is 4.32 eV in the ab plane and 3.01 along c, with a root mean square of 3.93. On their own k-mesh, these sums have 0.21 states per eV and atom at the Fermi level.", "The resistivity times λ is 17.4 × 10⁻¹⁶ Ω m² in the ab plane and 33.3 along c, with a harmonic mean of 20.7."]}, "run_times": {"this_property": ["r²SCAN single point with band energies, 2 runs (9 atoms, 7×7×7 k-mesh): 13 s (bands at 59 k-points) and 20 s (bands at 150 k-points) on 4 vCPUs (AMD EPYC).", "r²SCAN single point with band energies (9 atoms, 7×7×7 k-mesh, bands at 320 k-points): 12 s on 16 vCPUs (AMD EPYC).", "BoltzTraP2, band interpolation and Boltzmann transport, 2 runs (9 atoms, 6 bands): 9 s (59 irreducible k-points) and 9 s (150 irreducible k-points) on 4 vCPUs (AMD EPYC).", "Together these used 6.6 vCPU-minutes."]}}